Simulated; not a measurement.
{"formula": "SrZr2F11", "space_group": "Ibam", "property": "plasma frequency and Fermi velocity", "method": {"name": "r²SCAN", "program": "The DFT code and BoltzTraP2 26.3.1", "known_error": "In our tests on 28 metals, its plasma frequencies missed the measured ones by 13% in the median and were mostly too high, most of all in the magnets Fe and FeSn, at 1.7 and 2.6 times the measured."}, "notes": ["BoltzTraP2 interpolated the bands from 531 irreducible k-points. The sums over the Fermi surface are at 300 K, without spin–orbit coupling. The plasma frequency is Drude's, unscreened. All electrons are taken to have one mean free path λ, which isn't calculated. Correlations that make electrons heavier are left out.", "These are the figures of the magnetic order that is given, and can change much with that order.", "The remaining notes are on the crystal's structure and ground state.", "r²SCAN can give a metal moments that are too large, or that the real one lacks, and can choose the wrong order."], "caution": "The crystal's structure or ground state is in some doubt; see the notes after the results.", "values": {"plasma_frequency_eV": 0.5, "rms_fermi_velocity_1e5_m_per_s": 0.43, "resistivity_times_mean_free_path_1e-16_ohm_m2": 93.0, "lowest_plasma_frequency_eV": 0.32, "highest_plasma_frequency_eV": 0.69, "resistivity_times_mean_free_path_along_best_axis_1e-16_ohm_m2": 54.9, "resistivity_times_mean_free_path_along_worst_axis_1e-16_ohm_m2": 174, "spin_polarisation_of_current_percent": -100}, "structure": {"cell": {"a": 7.865, "b": 10.337, "c": 11.238}, "sites": [["Sr", "4a", 0, 0, 0.25], ["Zr", "8j", 0.1334, 0.3224, 0], ["F", "4d", 0.5, 0, 0], ["F", "8j", 0.1292, 0.7182, 0], ["F", "16k", 0.1036, 0.1874, 0.13], ["F", "16k", 0.241, 0.0813, 0.3728]], "relaxed_in": "r²SCAN", "starting_structure": "a calculated one from the Alexandria database"}, "ground_state": {"method": "r²SCAN", "program": "dft", "energy_above_hull_meV_per_atom": 96, "magnetic_order": "ferromagnetic", "kind_of_order_is_decided_in_this_method": false}, "notes_on_the_results": {"notes": ["The plasma frequency is 0.69 eV along a, 0.42 along b and 0.32 along c, with a root mean square of 0.50.", "The resistivity times λ is 54.9 × 10⁻¹⁶ Ω m² along a, 120 along b and 174 along c, with a harmonic mean of 93.0.", "The mean plasma frequency is 0.00 eV for the majority spin and 0.50 eV for the minority spin, which add in squares. In these sums the two spins have 0.00 and 0.84 states per eV and atom. With one relaxation time, the current's spin polarisation is 100%, in favour of the minority spin.", "The remaining notes are on the crystal's structure and ground state.", "The magnetic order is undecided, since a rougher run with opposed spins, which are slight within the atomic spheres, ended near or below parallel spins and wasn't followed up.", "The ground state's Fermi level lies about 0.1 eV below a gap of about 6.7 eV, with 2 holes between them for every 28 atoms. The crystal's carriers and moments are those of holes in its anions' p bands. A functional without exact exchange spreads such holes too far, and so can a hybrid on the same symmetric structure. A real crystal would probably trap them, on single anions or in bonds between two, and not be a magnetic metal."]}, "run_times": {"this_property": ["r²SCAN single point with band energies, 8 runs (28 atoms, 256 k-points, spin-polarised): from 41 s (bands at 38 k-points) to 1.7 min (bands at 320 k-points) on 16 vCPUs (AMD EPYC), summing to 10 min.", "BoltzTraP2, band interpolation and Boltzmann transport, 4 runs (28 atoms, 24 bands): from 5 s (38 irreducible k-points) to 7 s (200 irreducible k-points) on 4 vCPUs (Intel Xeon), summing to 23 s.", "Together these used 2.7 vCPU-hours."]}}